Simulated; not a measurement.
{"formula": "Na3AlAs2", "space_group": "Ibam", "property": "Bader charges", "method": {"name": "r²SCAN, with Bader's analysis of the density", "program": "our DFT code", "known_error": "In our tests on over 100 crystals, our DFT code's and VASP's mean charges of an element differed by 0.01 e in the median, and by about 0.3 e at most, in perchlorates, where our DFT code's match a calculation with all the electrons."}, "notes": ["A Bader charge is not an oxidation state: in a salt it's usually smaller, and in an alloy it also counts how the atoms share the space.", "Our own script averages the atoms' charges, and gives any maximum of the density on a bond between two like atoms of a non-metal or metalloid to those atoms.", "The remaining notes are on the crystal's structure and ground state.", "The gap in r²SCAN is typically 20 to 30% too narrow, by our tests."], "values": {"mean_charges_e": {"Na": 0.82, "Al": 1.97, "As": -2.21}, "mean_basin_volumes_Å3": {"Na": 11.0, "Al": 7.8, "As": 51.8}}, "structure": {"cell": {"a": 6.903, "b": 13.597, "c": 6.158}, "sites": [["Na", "4a", 0, 0, 0.25], ["Na", "8j", 0.1899, 0.3114, 0], ["Al", "4b", 0.5, 0, 0.25], ["As", "8j", 0.2018, 0.6037, 0]], "relaxed_in": "r²SCAN", "starting_structure": "a calculated one from the Materials Project"}, "ground_state": {"method": "r²SCAN", "program": "our DFT code", "energy_above_hull_meV_per_atom": 0, "magnetic_order": "none"}, "run_times": {"this_property": ["Our DFT code, r²SCAN single point with Bader charges (12 atoms, 128 k-points): 15 s on 4 vCPUs (AMD EPYC)."]}}